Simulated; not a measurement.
{"formula": "CuZn3InS5", "space_group": "P1", "property": "point defect", "of": {"defect": "Li on Zn's site", "site": ["Zn", "1a", 0.9903, 0.4022, 0.7944]}, "method": {"name": "HSE06 supercell at one k-point, with the atoms held where r²SCAN left them after a search in PBEsol, and corrected for its size", "program": "VASP 6.6.1, with our DFT code for the band gap and the permittivities, and pydefect 0.10.1 for the correction"}, "notes": ["Charges from +1 to −1 were calculated, in a supercell of 80 atoms whose images lie 12.0 Å apart. There, at one mean-value k-point, away from Γ, VASP relaxed ten defect structures with PBEsol, and then, with r²SCAN, the best at each charge that the defect held. A relaxation stops, often at its first step in the second functional, once it is predicted to gain under 4 meV more in the first or 8 meV in the second, and that gain is counted. One that runs out of steps may have up to 50 meV left. The size correction (after Kumagai and Oba) uses a static permittivity of 8.9 to 9.6 by axis. Of three sites it is on the one that is lowest at a charge of −1, by 0.13 and 0.22 eV in PBEsol. Its other charges were started only there, and on another site its levels may differ. Of the six sites that Zn has, only three were calculated.", "Only the nearest neighbours are listed, so longer bonds may be left out.", "A shallow level's depth isn't the hybrid's own, since the model takes its mass and permittivity from the study in r²SCAN.", "The remaining notes are on the crystal's structure and ground state.", "r²SCAN puts Cu's and Ag's filled d levels too high, so such a compound's gap is typically 0.6 to 1.1 eV too narrow, and can close."], "caution": "Some of these results are doubtful; see the notes after them.", "values": {"host_band_gap_eV": 2.18, "stable_charges": [0, -1], "transition_levels": [{"charges": "0/-1", "above_valence_band_eV": 0.14, "below_conduction_band_eV": 2.04, "kind": "shallow acceptor"}]}, "structure": {"cell": {"a": 6.321, "b": 6.658, "c": 10.172, "alpha": 109.11, "beta": 90.02, "gamma": 89.97}, "sites": [["Cu", "1a", 0, 0, 0], ["Cu", "1a", 0.4993, 0.8712, 0.3973], ["Zn", "1a", 0.0033, 0.2028, 0.4015], ["Zn", "1a", 0.4972, 0.265, 0.2067], ["Zn", "1a", 0.496, 0.4629, 0.5892], ["Zn", "1a", 0.4987, 0.6697, 0.0017], ["Zn", "1a", 0.9903, 0.4022, 0.7944], ["Zn", "1a", 0.9972, 0.7995, 0.598], ["In", "1a", 0.499, 0.0616, 0.7994], ["In", "1a", 0.9978, 0.5984, 0.1997], ["S", "1a", 0.3627, 0.9988, 0.0099], ["S", "1a", 0.3657, 0.4143, 0.7971], ["S", "1a", 0.3674, 0.7907, 0.5868], ["S", "1a", 0.3694, 0.1957, 0.3999], ["S", "1a", 0.3907, 0.6001, 0.2006], ["S", "1a", 0.8624, 0.88, 0.4077], ["S", "1a", 0.8675, 0.2478, 0.1984], ["S", "1a", 0.8677, 0.6714, 0.9895], ["S", "1a", 0.8672, 0.4698, 0.5974], ["S", "1a", 0.8913, 0.0678, 0.8014]], "relaxed_in": "r²SCAN", "starting_structure": "a calculated one from the Materials Project"}, "ground_state": {"method": "r²SCAN", "program": "our DFT code", "energy_above_hull_meV_per_atom": 11, "magnetic_order": "none"}, "notes_on_the_results": {"notes": ["VASP then ran HSE06 on two of the defect's structures and on the perfect cell, with the atoms held. Those are the states that were stable in r²SCAN or might become so, and the hybrid hasn't tested any other charge. The valence-band top is the perfect cell's highest level, moved by r²SCAN's step from its k-point to the true top, and the gap of 2.2 eV is HSE06's by our DFT code.", "As the Fermi level rises through the gap, the defect's charge goes from 0 to −1. (0/−1) is shallow: no deeper state of its hole was found, and a hydrogen-like model with a calculated band mass of 0.86 free-electron masses binds it by roughly 0.14 eV. No positive state was found to be stable in the gap.", "Counting from the valence-band top, the study from r²SCAN's energies, in the same gap, has (0/−1) shallow, about 0.14 eV from the valence-band top by a hydrogen-like model.", "At a charge of −1, it has 4 S at 2.36 to 2.42 Å, where Zn had 4 S at 2.33 to 2.37 Å.", "In HSE06 some of the charge is in a band at a charge of 0, so that state is left out.", "These further numbers aren't settled. A state at a charge of 0 isn't counted, since some of the charge is in a band. If it is counted, then by HSE06's own states, at 0 and −1, (0/−1) lies 0.15 eV above the valence-band top. The energy of so spread a hole depends on the cell. At its one k-point, the perfect crystal's highest filled level lies 0.13 eV below the valence-band top, and the hole gains up to 0.08 eV by exchange with itself."], "on_the_method": {"known_error": "Only two deep acceptors' levels were checked, which were 0.06 and 0.13 eV deeper than measured."}}, "run_times": {"this_property": ["Our DFT code, r²SCAN single point (20 atoms, 24 k-points): 15 s on 4 vCPUs (AMD EPYC 9R45).", "Our DFT code, HSE06 single point (20 atoms, 36 k-points): 3.3 min on 32 vCPUs (AMD EPYC).", "Our DFT code, r²SCAN single point with band energies (20 atoms, 75 k-points, bands at 4 k-points): 21 s on 16 vCPUs (AMD EPYC).", "Our DFT code, r²SCAN DFPT Γ-point phonons, permittivity and Born charges with their ground state (20 atoms, 60 k-points, further k-points of its own for the field's response): 7.4 min on 16 vCPUs (AMD EPYC).", "pydefect, finite-size charge corrections, 11 runs: 2 to 3 s each on 4 vCPUs (AMD EPYC), summing to 25 s.", "Its runs, timed or not, include those on the perfect crystal, and the semilocal search for the defect's structures."]}}